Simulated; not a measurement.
{"property": "adsorption energy", "adsorbate": "C2H6", "adsorbate_name": "ethane", "adsorbate_formula": "C2H6", "surface": "bare monoclinic HfO₂(001)", "series": ["Adsorption of ethyl compounds, EtX, on bare monoclinic HfO₂(001), changing the head group X", "Adsorption of C2H6 on monoclinic HfO₂(001), changing how the surface is ended"], "definition": "The energy of the slab with one adsorbate, less those of the relaxed clean slab and the free adsorbate, so that a negative one means binding. It has no zero-point, thermal or spin–orbit term.", "method": "Plane-wave PAW DFT, with a dipole correction and Gaussian smearing of 0.01 eV, extrapolated to none. r²SCAN+rVV10 relaxed the slabs at a cutoff of 570 eV with the Γ point. rev-vdW-DF2, RPBE-D3, HSE06-D3 and ωB97M-V are self-consistent single points on those structures, at 510 eV (570 for ωB97M-V). D3 is the dftd3 library's, with zero damping for RPBE and Becke–Johnson damping for HSE06. The free adsorbate is in a box, at Γ. The DFT code's cutoffs are the middle of a smooth edge, and its single points have its search for lower electronic states. The slab's runs have no spin, and that with the adsorbate was tested for a magnetic state.", "slab": "The slab was cut from the bulk crystal, with 4 trilayers, of which the lowest is held. Its back is bare and relaxed. Its cell has 64 O and 32 Hf, and one adsorbate on one side, which is 0.95 per nm².", "search": "The learned potential PET-MAD with D3 proposed poses from 80 starts and 48 further moves. DFT took a few steps in 10 trials, and went on to relax 4. The search was for the whole molecule, and didn't look for its reactions, whose products may lie much lower. Starts were put in contact, so a barrier may lie between the gas and a structure here.", "known_errors": "Against 25 measured energies of small molecules on bare MgO, TiO₂ and ZnO, r²SCAN+rVV10 passed our check. It missed them by 0.12 eV on average (20% of their mean), always binding too strongly, and changes between like cases by 0.08 eV (23%). The other methods' errors in the energies were 9% in rev-vdW-DF2, 17% in RPBE-D3, 24% in HSE06-D3 and 19% in ωB97M-V. In 76 adsorptions of molecules on silicon and, less often, its oxide and nitride, mostly weak ones, the mean differences from our values corrected to CCSD(T) were 8% (0.05 eV) for r²SCAN+rVV10, 10% for rev-vdW-DF2, 12% for ωB97M-V, 15% for RPBE-D3 and 17% for HSE06-D3. In 70 random cases, two searches that were at least as thorough as this one differed by over 0.05 eV in five (by up to 1.2 eV, or about 50%), and in a sixth only one of them found a minimum with the molecule whole. So a lower structure is missed in a few per cent or more. In 25 cases, 1.3 to 2 times the area moved the energy by 0.02 eV on average (1%), and 0.19 at most. In 27 cases on nine crystalline faces, a slab half as thick again moved it by 0.01 eV on average (1%) and 0.08 at most, but on rutile TiO₂(110) the thickness moved it by up to 0.3 eV (12%).", "notes": ["The energies here count from a higher, metastable form."], "adsorption_energy_eV": {"r²SCAN+rVV10": -0.41, "rev-vdW-DF2": -0.28, "RPBE-D3": -0.23, "HSE06-D3": -0.39, "ωB97M-V": -0.4}, "agreement": "The 5 functionals agree on the sign. They span 0.18 eV, or 44% of r²SCAN+rVV10's value.", "in_r²SCAN+rVV10": {"geometry": {"about": "A bond here is a distance within 0.4 Å of the sum of two covalent radii, or 0.3 Å with H, and a partial one within about 0.7 Å.", "binding": "Its H is near enough to the surface's Hf for a long or partial bond.", "bonds_to_the_surface": {"adsorbate H (which had bonds to 1 C) to surface Hf (which had bonds to 5 O)": {"ang": [2.4], "bond_index_ICOBI": [0.04]}}, "height_of_its_lowest_C_over_the_outermost_O_ang": 1.95, "its_most_changed_bonds_free_and_adsorbed_ang": {"C–H": [[1.091, 1.107], [1.091, 1.096], [1.091, 1.089], [1.091, 1.089]], "C–C": [[1.522, 1.516]]}, "largest_move_in_the_slab_but_for_H_ang": {"O": 0.1}, "shortest_distance_to_its_periodic_images_ang": 7.52}, "parts_of_the_energy_eV": {"straining_the_slab": 0.05, "straining_the_adsorbate": 0.03, "joining_the_two_in_those_shapes": -0.49}, "rVV10's_term_within_the_whole_eV": -0.21, "bader_charges_e": {"net_on_the_adsorbate's_atoms": 0.02, "at_its_closest_bonds_before_and_after": {"adsorbate H (which had bonds to 1 C)": [-0.02, -0.12], "surface Hf (which had bonds to 5 O)": [2.65, 2.66]}}, "dipole_of_the_free_adsorbate_debye": 0.0, "shift_of_the_vacuum_level_on_adsorption_eV": -0.46, "structure": {"about": "In Å, from the slab's nearest atom, with z along the outward normal.", "cell_ang": [[10.179, 0.0, 0.0], [0.0, 10.368, 0.0], [0.0, 0.0, 31.0]], "adsorbate": ["C 0.11 -2.19 3.45", "C -0.62 -1.12 2.66", "H 1.07 -2.42 2.99", "H -0.48 -3.11 3.48", "H 0.29 -1.86 4.47", "H -0.81 -1.53 1.66", "H -0.02 -0.20 2.60", "H -1.59 -0.84 3.07"], "nearest_atoms_of_the_slab": ["Hf 0.00 0.00 0.00", "O -1.24 -3.93 0.85", "O -1.23 1.33 0.84", "O 1.61 -1.24 0.54", "Hf -2.38 -2.62 -0.25", "O -0.80 -1.53 -1.13", "O -3.58 -1.26 0.58", "Hf 2.74 -2.64 -0.28", "O 3.87 -3.92 0.85", "O 1.25 1.29 -0.80"]}}, "orbital_levels_from_the_vacuum_eV": {"about": "A thin slab's edges differ from a thick crystal's, and may be those of either face. An empty level within 1.2 eV of the vacuum is left out.", "r²SCAN+rVV10": {"clean_slab_over_the_whole_zone": {"highest_filled": -7.39, "lowest_empty": -3.16}, "free_adsorbate": {"highest_filled": -8.42}, "with_the_adsorbate_on_the_mesh": {"highest_filled": -6.94, "lowest_empty": -2.69, "shares_of_those_on_the_adsorbate": [0.0, 0.0]}}, "HSE06": {"clean_slab_over_the_whole_zone": {"highest_filled": -8.09, "lowest_empty": -2.76}, "free_adsorbate": {"highest_filled": -9.18}, "with_the_adsorbate_on_the_mesh": {"highest_filled": -7.66, "lowest_empty": -2.31, "shares_of_those_on_the_adsorbate": [0.0, 0.0]}}}, "runs_below": "They are those on the slab with its adsorbate, and any that ran out of memory. The references' had like inputs, and are left out with their warnings. The first steps were stopped after six on purpose, which the DFT code can call a failure.", "run_times": ["search for poses with the learned potential PET-MAD-S 1.6.0 and D3 (104 atoms): 800 s on 16 vCPUs (Intel Xeon).", "r²SCAN+rVV10 first steps from several poses in the DFT code, 3 runs (104 atoms): 191 to 548 s each on 8 vCPUs (AMD EPYC, Intel Xeon).", "r²SCAN+rVV10 relaxation, 4 runs (104 atoms): 86 to 345 s each on 8 vCPUs (AMD EPYC, Intel Xeon).", "r²SCAN+rVV10 single point, 2 runs (104 atoms): 254 to 645 s each on 8 vCPUs (AMD EPYC, Intel Xeon).", "rev-vdW-DF2 and RPBE single points (104 atoms): 95 s on 8 vCPUs (Intel Xeon).", "HSE06 single point (104 atoms): 857 s on 8 vCPUs (Intel Xeon).", "run in the DFT code that needed more memory: 1,069 s on 8 vCPUs (Intel Xeon).", "ωB97M-V single point (104 atoms): 1,210 s on 16 vCPUs (AMD EPYC)."]}